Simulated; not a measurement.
{"material": "amorphous As₄₈In₁₇Se₃₅", "nominal_atomic_percent": {"As": 48.0, "In": 17.0, "Se": 35.0}, "how_its_cells_were_made": "A learned potential (a NEP) cooled 6 melts of about 100 atoms (starting temperature 1200 K) at 0.7 K/ps, under 0.3 GPa, and another, PET-MAD, annealed them. VASP, in r²SCAN+rVV10 without spin, then relaxed each glass's atoms and volume at 0 K. The melts were cooled under a load, which was chosen to bring six trial glasses near their measured densities. So fast a quench leaves more disorder than a real glass has, and the composition may really crystallise or unmix.", "cell": "Number 6 of 6. One cell's values scatter about the glass's.", "atoms_in_the_cell": {"As": 49, "In": 17, "Se": 36}, "structure": {"method": "A learned potential's quench, last relaxed in r²SCAN+rVV10 by our DFT code.", "cubic_cell_side_angstrom": 14.077, "positions_angstrom": {"As": [[7.29, 8.18, 0.71], [8.21, 9.41, 12.83], [1.29, 11.15, 6.2], [13.66, 11.04, 12.53], [13.44, 10.75, 4.66], [10.17, 7.11, 10.74], [5.6, 11.96, 11.44], [11.48, 3.15, 9.83], [8.58, 0.98, 0.41], [9.21, 2.99, 3.08], [12.85, 12.91, 11.09], [8.64, 10.32, 9.89], [11.9, 1.12, 8.46], [12.19, 13.79, 0.48], [11.38, 2.34, 12.19], [2.93, 2.07, 14.07], [1.74, 14.01, 13.81], [6.51, 11.99, 1.07], [5.41, 9.82, 0.78], [6.32, 8.75, 7.95], [12.28, 12.77, 5.55], [13.98, 12.86, 7.42], [2.63, 9.05, 8.72], [1.08, 0.6, 6.26], [9.01, 3.31, 9.71], [5.51, 0.46, 4.76], [13.36, 0.05, 3.73], [10.51, 8.62, 7.0], [4.36, 13.23, 6.6], [8.77, 3.44, 0.65], [11.09, 0.15, 2.65], [2.46, 12.99, 4.99], [7.63, 1.07, 12.31], [12.41, 11.38, 1.26], [3.02, 0.87, 7.78], [14.0, 1.4, 0.54], [8.89, 8.14, 8.86], [11.0, 13.92, 12.4], [8.94, 5.05, 11.48], [5.97, 1.49, 1.39], [7.64, 10.98, 7.77], [4.72, 12.67, 13.59], [5.16, 0.96, 13.2], [5.81, 9.65, 12.32], [13.76, 2.62, 12.48], [8.56, 11.65, 13.8], [0.24, 12.04, 2.71], [9.43, 10.67, 6.13], [7.91, 12.76, 11.72]], "In": [[2.27, 8.11, 12.25], [7.65, 13.79, 7.62], [13.35, 7.27, 0.51], [10.71, 6.06, 2.24], [0.14, 6.07, 3.92], [2.64, 6.88, 1.78], [11.09, 11.32, 9.76], [7.75, 9.53, 4.44], [3.8, 4.35, 5.16], [4.46, 8.09, 4.72], [2.13, 5.42, 9.54], [13.48, 8.19, 9.99], [10.46, 4.56, 6.09], [14.0, 3.45, 6.59], [4.81, 2.89, 8.45], [5.23, 4.79, 12.44], [0.94, 0.58, 11.27]], "Se": [[11.08, 6.39, 13.8], [4.18, 5.27, 7.59], [9.0, 8.71, 2.31], [11.8, 6.27, 9.29], [4.18, 6.83, 13.71], [10.55, 11.89, 2.75], [1.26, 9.0, 0.45], [6.86, 6.02, 10.86], [11.92, 9.49, 11.92], [11.52, 3.39, 2.58], [1.2, 10.36, 10.85], [5.39, 10.39, 3.89], [11.65, 2.1, 6.2], [4.76, 5.89, 3.27], [12.33, 9.94, 7.92], [10.0, 13.81, 8.9], [8.86, 5.26, 3.99], [3.6, 1.76, 2.23], [0.76, 3.17, 8.96], [6.2, 0.88, 9.35], [8.53, 4.65, 7.77], [12.41, 7.85, 3.04], [5.77, 2.67, 5.68], [6.31, 3.87, 0.78], [1.07, 7.44, 7.88], [0.67, 5.18, 1.41], [3.61, 3.46, 10.91], [4.16, 9.66, 6.94], [1.42, 3.65, 4.48], [2.56, 13.49, 9.58], [7.81, 13.9, 5.08], [0.54, 6.3, 11.61], [3.91, 7.64, 10.17], [6.91, 7.47, 6.03], [1.86, 8.14, 4.07], [12.78, 5.79, 6.17]]}}, "density": {"method": "The volume that VASP's r²SCAN+rVV10 gave after the learned potential's quench.", "known_error": "It was about 4% under the measured density in 32 chalcogenide glasses and films.", "g_per_cm3": 5.04}, "thermal_conductivity": {"method": "Calculated by the harmonic theory of Allen and Feldman, in r²SCAN+rVV10 without spin, by our plane-wave PAW DFT code. That relaxed the cell's atoms again at its volume, to 0.003 eV/Å, and found its force constants by perturbation theory, at 300 eV and Γ. They were interpolated to 4×4×4 wavevectors, with the long-ranged forces of the Born charges. A mode's diffusivity sums its couplings to the others by the heat flux, and we gave that sum's delta function a Gaussian's standard deviation of 0.43 meV, which is four spacings of the lower half of the modes. The modes have Bose–Einstein statistics, and the structure is frozen at every temperature. Anharmonicity, the long free paths of sound waves, any electrons' heat and a film's interfaces are left out.", "known_error": "It usually reads low, and it failed its check on changes. For about 35 chalcogenide glasses and films at room temperature, it gave a median of about 0.75 of the measured value, and 0.6 to 1.15 for eight in ten. Most bulk selenides read about 0.7, as did Ge₂Sb₂Te₅, the best-measured film, while one laboratory's films and two Te-rich glasses mostly read high. It followed the changes among bulk Ge–Ga–Se glasses, but among like tellurides it did worse than assuming none. Other temperatures are unchecked, and many such glasses soften or crystallise below 600 K.", "at_300_k_w_per_m_k": 0.162, "along_x_y_and_z_at_300_k_w_per_m_k": [0.17, 0.143, 0.174], "by_temperature_w_per_m_k": {"100 K": 0.145, "150 K": 0.155, "200 K": 0.159, "250 K": 0.161, "300 K": 0.162, "400 K": 0.163, "500 K": 0.164, "600 K": 0.164}}, "dielectric_response": {"method": "Perturbation theory in r²SCAN+rVV10 by our DFT code, on one shifted k-point, with the ions' part from the harmonic modes at Γ. One soft mode can dominate that part in a cell.", "known_error": "These weren't checked against measurements, and defect levels in a quenched cell's gap can inflate them. In 99 chalcogenide cells the electronic constant was a median 6% above that of a method in VASP, and the static one 9%. In this cell, the program warned that the k-points may be too few for this response.", "electronic_dielectric_constant": 10.7, "static_dielectric_constant": 17.1, "mean_born_charges_e": {"As": 0.36, "In": 3.12, "Se": -1.96}}, "run_times": ["r²SCAN+rVV10 relaxation, perturbation theory with a field and Allen–Feldman sums in our DFT code (102 atoms): 1,023 s on 16 vCPUs (AMD EPYC)."]}